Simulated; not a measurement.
{"material": "amorphous Nb₀.₇Y₀.₃O₁.₃₄N₀.₅₇ on Si", "family": "amorphous insulators on silicon, germanium and other cubic channels", "design": {"channel": "Si", "host": "Nb", "guest": "Y", "share": 0.3, "nitrogen": 0.3}, "what": "one periodic stack of amorphous Nb₀.₇Y₀.₃O₁.₃₄N₀.₅₇ and Si(001), with two interfaces", "formula": "Nb28Y12N28O62Si88", "method": "A stack is periodic, with two abrupt interfaces on Si(001), and has no native oxide, interlayer, hydrogen or fixed charge. The insulator has just enough extra anions to take the electrons of the faces' cut bonds. The insulator was melted and quenched between the faces by the learned potential PET-MAD, with every mass set to 25 u, under restraints that keep the channel whole, its back bonds free of anions, the anions apart and the film unpolarised. Then r²SCAN relaxed it for up to about eight steps at one k-point, with the channel's inner planes held, and lined up the two sides by the potentials at their atoms. The insulator's edges are medians over 6 cells of the glass alone, which PET-MAD quenched and r²SCAN relaxed. They are from PBE0 with 1/ε∞ of exact exchange, in one snapshot of PET-MAD's zero-point and 300 K vibrations. The channel's edges are HSE06's at r²SCAN's lattice, with the valence edge raised as spin–orbit coupling raises r²SCAN's. The code is our DFT code, but for the channel's lattice and spin–orbit shift and the glass's ε∞, which are VASP's.", "check_against_measurements": {"summary": "This method failed its check, against internal photoemission from one group on 12 channels and photoemission from seven groups on silicon. Between channels, a change in the insulator's conduction edge over the channel's valence edge was 0.68 eV off (root mean square), where 0.5 was allowed and predicting no change gives 0.70. A change of insulator was 0.69 eV off for electrons, against 0.64, and 0.87 for holes, against 0.92. Without silica, both were about twice as far off as predicting no change. Against internal photoemission, the conduction edges of insulators other than silica lay 0.5 eV too low on silicon, on average, and 0.5 eV too high on germanium. Barriers for holes were 0.7 eV too high on average, and Al₂O₃'s and HfO₂'s on silicon 0.9 to 2.3 eV too high. Nine of the alloy channels weren't compared, SiGe among them. The channel's gap, which the barrier for electrons subtracts, is unchecked, as are the density, the permittivity and the bonds.", "properties": {}}, "caveats": ["The potential feels no long-range field, and it sets where the ions near the interface end up, and so the interface's dipole. Melting eight pairs again in r²SCAN moved their mean barriers by up to 0.7 eV, and the standard errors leave that out.", "A stack has a gap if r²SCAN gives it over 0.3 eV at its one k-point. The others are averaged in, and the mean is unsound if they are the majority.", "By our own rule, a cell is partly crystallised if its cations' strongest Bragg peak is over half a perfect crystal's. Glassy ones have 0.15 to 0.4 of it, and some lie between.", "The hybrid's gaps of these glasses can miss those of real films by about 2 eV either way. Silica's is 9.9 eV against a measured 8.9 (Afanas'ev and Stesmans, 2000)."], "this_stack": {"electron_barrier_ev": null, "hole_barrier_ev": null, "r2scan_gap_at_one_k_point_ev": 0.101}, "mean_of_all_stacks": {"electron_barrier_ev": null, "hole_barrier_ev": null, "percent_with_a_gap": 40.0}, "partly_crystallised": false, "strongest_bragg_peak_of_the_cations": 0.283, "mean_atom_of_the_channel_faces": {"bonds_to_insulator_anions": 1.938, "bonds_to_insulator_cations": 0.062, "bonds_along_the_face": 0.0, "share_with_under_four_bonds": 0.062}, "largest_force_left_ev_angstrom": 0.406, "quench_ps": 13.8, "structure_from_learned_potential": {"lattice_angstrom": [[10.88, 0.0, 0.0], [0.0, 10.88, 0.0], [0.0, 0.0, 32.588]], "sites_fractional": [["Si", 0.9791, 0.9656, 0.4229], ["Si", 0.2684, 0.2764, 0.414], ["Si", 0.0248, 0.5158, 0.4175], ["Si", 0.2199, 0.7123, 0.4207], ["Si", 0.5021, 0.0314, 0.4222], ["Si", 0.7159, 0.2366, 0.4182], ["Si", 0.4601, 0.4845, 0.4225], ["Si", 0.7646, 0.7638, 0.4265], ["Si", 0.1224, 0.376, 0.3726], ["Si", 0.3728, 0.1286, 0.3741], ["Si", 0.119, 0.865, 0.3781], ["Si", 0.3676, 0.6228, 0.3755], ["Si", 0.6109, 0.3813, 0.3779], ["Si", 0.8729, 0.1221, 0.3817], ["Si", 0.6163, 0.8735, 0.3838], ["Si", 0.8713, 0.6253, 0.3797], ["Si", 0.9942, 0.245, 0.3354], ["Si", 0.2456, 0.995, 0.3357], ["Si", 0.9955, 0.7458, 0.3346], ["Si", 0.2489, 0.4998, 0.3324], ["Si", 0.4995, 0.2519, 0.3333], ["Si", 0.7455, 0.9975, 0.3379], ["Si", 0.4985, 0.7509, 0.3367], ["Si", 0.7474, 0.4999, 0.3365], ["Si", 0.125, 0.125, 0.2921], ["Si", 0.375, 0.375, 0.2921], ["Si", 0.125, 0.625, 0.2921], ["Si", 0.375, 0.875, 0.2921], ["Si", 0.625, 0.125, 0.2921], ["Si", 0.875, 0.375, 0.2921], ["Si", 0.625, 0.625, 0.2921], ["Si", 0.875, 0.875, 0.2921], ["Si", 0.0, 0.0, 0.2504], ["Si", 0.25, 0.25, 0.2504], ["Si", 0.0, 0.5, 0.2504], ["Si", 0.25, 0.75, 0.2504], ["Si", 0.5, 0.0, 0.2504], ["Si", 0.75, 0.25, 0.2504], ["Si", 0.5, 0.5, 0.2504], ["Si", 0.75, 0.75, 0.2504], ["Si", 0.125, 0.375, 0.2087], ["Si", 0.375, 0.125, 0.2087], ["Si", 0.125, 0.875, 0.2087], ["Si", 0.375, 0.625, 0.2087], ["Si", 0.625, 0.375, 0.2087], ["Si", 0.875, 0.125, 0.2087], ["Si", 0.625, 0.875, 0.2087], ["Si", 0.875, 0.625, 0.2087], ["Si", 0.0, 0.25, 0.1669], ["Si", 0.25, 0.0, 0.1669], ["Si", 0.0, 0.75, 0.1669], ["Si", 0.25, 0.5, 0.1669], ["Si", 0.5, 0.25, 0.1669], ["Si", 0.75, 0.0, 0.1669], ["Si", 0.5, 0.75, 0.1669], ["Si", 0.75, 0.5, 0.1669], ["Si", 0.125, 0.125, 0.1252], ["Si", 0.375, 0.375, 0.1252], ["Si", 0.125, 0.625, 0.1252], ["Si", 0.375, 0.875, 0.1252], ["Si", 0.625, 0.125, 0.1252], ["Si", 0.875, 0.375, 0.1252], ["Si", 0.625, 0.625, 0.1252], ["Si", 0.875, 0.875, 0.1252], ["Si", 0.0098, 0.9908, 0.0852], ["Si", 0.2519, 0.2453, 0.082], ["Si", 0.0056, 0.4957, 0.0809], ["Si", 0.2462, 0.7491, 0.0846], ["Si", 0.5037, 0.999, 0.0806], ["Si", 0.7523, 0.245, 0.0845], ["Si", 0.5041, 0.4975, 0.0839], ["Si", 0.7541, 0.7403, 0.0809], ["Si", 0.1264, 0.361, 0.0381], ["Si", 0.3721, 0.1205, 0.0369], ["Si", 0.1239, 0.8662, 0.0397], ["Si", 0.3665, 0.6169, 0.046], ["Si", 0.6374, 0.3753, 0.0419], ["Si", 0.8803, 0.1119, 0.0477], ["Si", 0.6271, 0.8643, 0.0388], ["Si", 0.879, 0.611, 0.0363], ["Si", 0.981, 0.2386, 0.0007], ["Si", 0.2647, 0.9676, 0.9952], ["Si", 0.9819, 0.7605, 0.9947], ["Si", 0.2769, 0.469, 0.0002], ["Si", 0.4748, 0.2907, 0.0072], ["Si", 0.782, 0.9735, 0.003], ["Si", 0.4683, 0.7562, 0.0036], ["Si", 0.7807, 0.4556, 0.9931], ["N", 0.1306, 0.6019, 0.4412], ["O", 0.2983, 0.6501, 0.8947], ["N", 0.3559, 0.3806, 0.4393], ["Nb", 0.2605, 0.9067, 0.7246], ["O", 0.1073, 0.6564, 0.8398], ["O", 0.3561, 0.3453, 0.7181], ["O", 0.569, 0.656, 0.7482], ["O", 0.7909, 0.5112, 0.5306], ["Y", 0.0887, 0.9887, 0.8998], ["O", 0.2413, 0.9221, 0.8526], ["O", 0.0661, 0.4017, 0.8311], ["O", 0.6829, 0.5313, 0.82], ["Nb", 0.629, 0.6979, 0.8473], ["O", 0.8807, 0.8709, 0.9856], ["Y", 0.6583, 0.325, 0.6938], ["O", 0.0535, 0.9942, 0.4639], ["N", 0.4371, 0.8683, 0.7013], ["O", 0.2283, 0.5298, 0.9574], ["N", 0.1564, 0.0037, 0.7696], ["O", 0.7461, 0.0629, 0.9643], ["O", 0.7121, 0.8235, 0.8769], ["N", 0.8054, 0.7026, 0.7083], ["O", 0.1343, 0.1767, 0.5336], ["O", 0.8485, 0.2234, 0.5254], ["O", 0.7796, 0.7371, 0.8057], ["Y", 0.2985, 0.7245, 0.8308], ["N", 0.8616, 0.3241, 0.9812], ["Nb", 0.9819, 0.178, 0.5599], ["O", 0.9621, 0.8361, 0.8662], ["O", 0.968, 0.2768, 0.6104], ["O", 0.1355, 0.489, 0.6085], ["Nb", 0.9398, 0.6898, 0.8355], ["O", 0.0078, 0.3946, 0.5335], ["O", 0.3786, 0.871, 0.9914], ["O", 0.2989, 0.7708, 0.4604], ["N", 0.4921, 0.7566, 0.5307], ["N", 0.4133, 0.3964, 0.6108], ["Nb", 0.5751, 0.5209, 0.6261], ["Nb", 0.3878, 0.2027, 0.7455], ["N", 0.9868, 0.0824, 0.7041], ["Nb", 0.9816, 0.0793, 0.7623], ["O", 0.7376, 0.308, 0.4624], ["O", 0.8097, 0.307, 0.8266], ["Nb", 0.661, 0.6684, 0.527], ["O", 0.5569, 0.5808, 0.8866], ["O", 0.9296, 0.3309, 0.8979], ["O", 0.1707, 0.2723, 0.656], ["Y", 0.5646, 0.154, 0.5078], ["O", 0.8953, 0.5841, 0.876], ["Nb", 0.8102, 0.9604, 0.8514], ["O", 0.2096, 0.9941, 0.9508], ["N", 0.3229, 0.0825, 0.7029], ["Nb", 0.0318, 0.43, 0.7658], ["O", 0.5246, 0.4803, 0.6822], ["Nb", 0.3779, 0.3746, 0.8329], ["O", 0.3768, 0.2637, 0.5225], ["O", 0.6576, 0.0278, 0.5496], ["Y", 0.3755, 0.5446, 0.7316], ["Nb", 0.755, 0.6203, 0.7543], ["O", 0.9321, 0.5752, 0.7806], ["O", 0.5874, 0.1187, 0.6847], ["Nb", 0.4119, 0.5533, 0.9267], ["N", 0.3095, 0.2315, 0.8002], ["Nb", 0.7918, 0.7304, 0.649], ["O", 0.2773, 0.9331, 0.5422], ["Nb", 0.4587, 0.3987, 0.5531], ["O", 0.6914, 0.2683, 0.9155], ["Nb", 0.2539, 0.4121, 0.6401], ["N", 0.7779, 0.9055, 0.6365], ["O", 0.1943, 0.2124, 0.4526], ["Y", 0.7331, 0.4453, 0.89], ["Nb", 0.9902, 0.2401, 0.6739], ["N", 0.6697, 0.0469, 0.8312], ["Nb", 0.6246, 0.0676, 0.7778], ["O", 0.0055, 0.2376, 0.7836], ["O", 0.8126, 0.2174, 0.6693], ["N", 0.4237, 0.012, 0.7829], ["N", 0.9348, 0.0176, 0.5719], ["O", 0.8654, 0.8728, 0.4349], ["Nb", 0.8584, 0.3854, 0.4991], ["N", 0.8866, 0.0819, 0.8847], ["O", 0.374, 0.5223, 0.804], ["Y", 0.205, 0.3606, 0.4991], ["O", 0.0374, 0.7142, 0.9514], ["O", 0.433, 0.0279, 0.467], ["Nb", 0.9878, 0.261, 0.849], ["N", 0.7533, 0.7653, 0.5607], ["N", 0.5662, 0.5461, 0.5653], ["N", 0.9895, 0.3663, 0.7121], ["O", 0.617, 0.1292, 0.4368], ["O", 0.788, 0.115, 0.7548], ["Y", 0.9203, 0.4745, 0.5925], ["Nb", 0.3844, 0.8515, 0.5743], ["Y", 0.2262, 0.0409, 0.4888], ["O", 0.0031, 0.1514, 0.9596], ["O", 0.9119, 0.9692, 0.8021], ["N", 0.7352, 0.4413, 0.746], ["O", 0.3231, 0.513, 0.5264], ["Nb", 0.2701, 0.0476, 0.8118], ["O", 0.6449, 0.92, 0.7457], ["Nb", 0.6768, 0.3637, 0.7958], ["O", 0.1187, 0.1439, 0.8555], ["Y", 0.1371, 0.6862, 0.6407], ["O", 0.3229, 0.4028, 0.8842], ["N", 0.5023, 0.574, 0.4651], ["Y", 0.1055, 0.5811, 0.9086], ["Y", 0.7754, 0.031, 0.691], ["N", 0.5658, 0.2446, 0.7621], ["O", 0.7284, 0.5135, 0.9515], ["O", 0.6215, 0.6822, 0.6383], ["N", 0.9323, 0.6544, 0.6268], ["Nb", 0.828, 0.188, 0.9329], ["O", 0.7242, 0.7115, 0.4717], ["N", 0.4736, 0.662, 0.9618], ["Nb", 0.7785, 0.9377, 0.5764], ["O", 0.1587, 0.8304, 0.6885], ["O", 0.286, 0.7395, 0.6016], ["Nb", 0.4951, 0.8139, 0.7582], ["O", 0.1762, 0.4946, 0.7556], ["O", 0.5465, 0.3458, 0.8404], ["Nb", 0.388, 0.6554, 0.4956], ["O", 0.6013, 0.3095, 0.5448], ["N", 0.4028, 0.3947, 0.9786], ["O", 0.7215, 0.4359, 0.6318], ["N", 0.4409, 0.9702, 0.6124], ["N", 0.5034, 0.7752, 0.8221], ["O", 0.2574, 0.5514, 0.6752], ["N", 0.3197, 0.7666, 0.7609], ["Nb", 0.4538, 0.0132, 0.6684], ["O", 0.9552, 0.431, 0.4537]]}, "structure_after_r2scan": {"lattice_angstrom": [[10.88, 0.0, 0.0], [0.0, 10.88, 0.0], [0.0, 0.0, 32.588]], "sites_fractional": [["Si", 0.9778, 0.97, 0.4205], ["Si", 0.2716, 0.2802, 0.4134], ["Si", 0.033, 0.5143, 0.4179], ["Si", 0.2241, 0.7263, 0.4207], ["Si", 0.5083, 0.0445, 0.4204], ["Si", 0.7202, 0.2413, 0.4166], ["Si", 0.4603, 0.4932, 0.4233], ["Si", 0.7614, 0.7693, 0.4242], ["Si", 0.1249, 0.3769, 0.3712], ["Si", 0.3754, 0.134, 0.3725], ["Si", 0.1221, 0.8718, 0.3766], ["Si", 0.3707, 0.631, 0.3753], ["Si", 0.6114, 0.3866, 0.3778], ["Si", 0.8725, 0.1251, 0.3796], ["Si", 0.6166, 0.8806, 0.3822], ["Si", 0.8713, 0.6227, 0.381], ["Si", 0.9959, 0.2463, 0.3346], ["Si", 0.2485, 0.9985, 0.3348], ["Si", 0.9966, 0.7451, 0.3357], ["Si", 0.2521, 0.5033, 0.333], ["Si", 0.5024, 0.2565, 0.333], ["Si", 0.7472, 0.9989, 0.3369], ["Si", 0.5011, 0.7544, 0.3359], ["Si", 0.749, 0.5011, 0.3362], ["Si", 0.125, 0.125, 0.2921], ["Si", 0.375, 0.375, 0.2921], ["Si", 0.125, 0.625, 0.2921], ["Si", 0.375, 0.875, 0.2921], ["Si", 0.625, 0.125, 0.2921], ["Si", 0.875, 0.375, 0.2921], ["Si", 0.625, 0.625, 0.2921], ["Si", 0.875, 0.875, 0.2921], ["Si", 0.0, 0.0, 0.2504], ["Si", 0.25, 0.25, 0.2504], ["Si", 0.0, 0.5, 0.2504], ["Si", 0.25, 0.75, 0.2504], ["Si", 0.5, 0.0, 0.2504], ["Si", 0.75, 0.25, 0.2504], ["Si", 0.5, 0.5, 0.2504], ["Si", 0.75, 0.75, 0.2504], ["Si", 0.125, 0.375, 0.2087], ["Si", 0.375, 0.125, 0.2087], ["Si", 0.125, 0.875, 0.2087], ["Si", 0.375, 0.625, 0.2087], ["Si", 0.625, 0.375, 0.2087], ["Si", 0.875, 0.125, 0.2087], ["Si", 0.625, 0.875, 0.2087], ["Si", 0.875, 0.625, 0.2087], ["Si", 0.0, 0.25, 0.1669], ["Si", 0.25, 0.0, 0.1669], ["Si", 0.0, 0.75, 0.1669], ["Si", 0.25, 0.5, 0.1669], ["Si", 0.5, 0.25, 0.1669], ["Si", 0.75, 0.0, 0.1669], ["Si", 0.5, 0.75, 0.1669], ["Si", 0.75, 0.5, 0.1669], ["Si", 0.125, 0.125, 0.1252], ["Si", 0.375, 0.375, 0.1252], ["Si", 0.125, 0.625, 0.1252], ["Si", 0.375, 0.875, 0.1252], ["Si", 0.625, 0.125, 0.1252], ["Si", 0.875, 0.375, 0.1252], ["Si", 0.625, 0.625, 0.1252], ["Si", 0.875, 0.875, 0.1252], ["Si", 0.0089, 0.9915, 0.0844], ["Si", 0.2489, 0.25, 0.0822], ["Si", 0.0057, 0.4981, 0.0812], ["Si", 0.2463, 0.7487, 0.0841], ["Si", 0.5036, 0.0001, 0.0819], ["Si", 0.7548, 0.2443, 0.0842], ["Si", 0.5039, 0.498, 0.0837], ["Si", 0.7534, 0.7439, 0.0814], ["Si", 0.1317, 0.3739, 0.0365], ["Si", 0.3697, 0.12, 0.0398], ["Si", 0.1242, 0.8672, 0.0389], ["Si", 0.3717, 0.6215, 0.0451], ["Si", 0.6398, 0.376, 0.0422], ["Si", 0.8863, 0.1173, 0.0453], ["Si", 0.6321, 0.8746, 0.0393], ["Si", 0.8802, 0.6174, 0.0377], ["Si", 0.9875, 0.2512, 0.0001], ["Si", 0.2646, 0.9751, 0.9967], ["Si", 0.9821, 0.7622, 0.9943], ["Si", 0.2864, 0.4785, 0.9974], ["Si", 0.4743, 0.2863, 0.0108], ["Si", 0.7867, 0.9799, 0.0009], ["Si", 0.4719, 0.7703, 0.006], ["Si", 0.7814, 0.4658, 0.9959], ["N", 0.1355, 0.612, 0.4365], ["O", 0.318, 0.717, 0.899], ["N", 0.3536, 0.39, 0.4372], ["Nb", 0.2661, 0.9484, 0.7275], ["O", 0.1222, 0.7006, 0.8453], ["O", 0.3552, 0.3805, 0.7078], ["O", 0.584, 0.6998, 0.7481], ["O", 0.7785, 0.5225, 0.5165], ["Y", 0.0983, 0.048, 0.9008], ["O", 0.2532, 0.989, 0.8554], ["O", 0.059, 0.4554, 0.8228], ["O", 0.6816, 0.5831, 0.8175], ["Nb", 0.6447, 0.748, 0.8499], ["O", 0.8822, 0.8746, 0.9833], ["Y", 0.7301, 0.328, 0.7003], ["O", 0.0484, 0.9969, 0.4622], ["N", 0.4466, 0.9008, 0.7052], ["O", 0.2521, 0.5474, 0.9538], ["N", 0.1623, 0.0569, 0.7709], ["O", 0.7459, 0.068, 0.9611], ["O", 0.7193, 0.8866, 0.8773], ["N", 0.8202, 0.7501, 0.7111], ["O", 0.1212, 0.1803, 0.528], ["O", 0.8425, 0.2423, 0.5267], ["O", 0.7868, 0.7862, 0.8088], ["Y", 0.3025, 0.8031, 0.8381], ["N", 0.8639, 0.3352, 0.9816], ["Nb", 0.9759, 0.1805, 0.5582], ["O", 0.9749, 0.8951, 0.8628], ["O", 0.9875, 0.274, 0.6081], ["O", 0.153, 0.5066, 0.6212], ["Nb", 0.9565, 0.7393, 0.8366], ["O", 0.0094, 0.4157, 0.5367], ["O", 0.3802, 0.8806, 0.9909], ["O", 0.2915, 0.7825, 0.463], ["N", 0.4885, 0.7606, 0.5333], ["N", 0.4237, 0.4009, 0.6151], ["Nb", 0.6098, 0.5093, 0.6255], ["Nb", 0.4013, 0.2418, 0.7448], ["N", 0.996, 0.0801, 0.7051], ["Nb", 0.9841, 0.1205, 0.7611], ["O", 0.7708, 0.3231, 0.4546], ["O", 0.8148, 0.3644, 0.834], ["Nb", 0.6605, 0.6707, 0.525], ["O", 0.5781, 0.6247, 0.8879], ["O", 0.9822, 0.4069, 0.899], ["O", 0.1748, 0.2858, 0.6578], ["Y", 0.5122, 0.1318, 0.52], ["O", 0.8907, 0.6401, 0.8753], ["Nb", 0.8145, 0.0145, 0.8496], ["O", 0.2099, 0.0127, 0.953], ["N", 0.3308, 0.1179, 0.7016], ["Nb", 0.996, 0.4612, 0.7623], ["O", 0.577, 0.4679, 0.6828], ["Nb", 0.3805, 0.4299, 0.8278], ["O", 0.3558, 0.2784, 0.5265], ["O", 0.645, 0.0179, 0.5529], ["Y", 0.4353, 0.5641, 0.723], ["Nb", 0.7719, 0.6665, 0.7582], ["O", 0.9452, 0.6378, 0.783], ["O", 0.6006, 0.1358, 0.6901], ["Nb", 0.4192, 0.602, 0.9228], ["N", 0.3143, 0.2899, 0.7964], ["Nb", 0.8073, 0.7402, 0.6513], ["O", 0.3478, 0.004, 0.5392], ["Nb", 0.454, 0.4052, 0.5565], ["O", 0.7089, 0.3035, 0.9143], ["Nb", 0.2802, 0.4206, 0.652], ["N", 0.7791, 0.9098, 0.6357], ["O", 0.2003, 0.2137, 0.4515], ["Y", 0.7454, 0.491, 0.8929], ["Nb", 0.9975, 0.2329, 0.6709], ["N", 0.6815, 0.1091, 0.8292], ["Nb", 0.6202, 0.119, 0.7764], ["O", 0.998, 0.2794, 0.7852], ["O", 0.8256, 0.1924, 0.6606], ["N", 0.4344, 0.0661, 0.7834], ["N", 0.9286, 0.0196, 0.567], ["O", 0.8672, 0.8736, 0.4305], ["Nb", 0.8688, 0.3941, 0.4981], ["N", 0.8967, 0.1406, 0.8818], ["O", 0.3875, 0.5528, 0.7902], ["Y", 0.1955, 0.3687, 0.4994], ["O", 0.0352, 0.7029, 0.9526], ["O", 0.4284, 0.0346, 0.4625], ["Nb", 0.9986, 0.318, 0.8509], ["N", 0.7589, 0.7657, 0.5572], ["N", 0.5745, 0.5434, 0.5653], ["N", 0.9581, 0.3562, 0.7071], ["O", 0.6201, 0.1405, 0.4363], ["O", 0.7875, 0.1669, 0.7474], ["Y", 0.9614, 0.4816, 0.6006], ["Nb", 0.3972, 0.8781, 0.5743], ["Y", 0.221, 0.0451, 0.4862], ["O", 0.0082, 0.1747, 0.9559], ["O", 0.9058, 0.0097, 0.7968], ["N", 0.7805, 0.4849, 0.7511], ["O", 0.3173, 0.5237, 0.5274], ["Nb", 0.2764, 0.1114, 0.8106], ["O", 0.6534, 0.9579, 0.7506], ["Nb", 0.6844, 0.411, 0.799], ["O", 0.1332, 0.207, 0.8563], ["Y", 0.1618, 0.7075, 0.6435], ["O", 0.3017, 0.4783, 0.8751], ["N", 0.4963, 0.5834, 0.4658], ["Y", 0.1139, 0.5857, 0.9059], ["Y", 0.7843, 0.0222, 0.6952], ["N", 0.5771, 0.3047, 0.7617], ["O", 0.7341, 0.5335, 0.9552], ["O", 0.6446, 0.6718, 0.6394], ["N", 0.9526, 0.6736, 0.6306], ["Nb", 0.8246, 0.2059, 0.9358], ["O", 0.7122, 0.7264, 0.4688], ["N", 0.4886, 0.6797, 0.9641], ["Nb", 0.7761, 0.9355, 0.5766], ["O", 0.179, 0.8596, 0.691], ["O", 0.2627, 0.7911, 0.5923], ["Nb", 0.5015, 0.8545, 0.7617], ["O", 0.1302, 0.512, 0.7412], ["O", 0.547, 0.3984, 0.8414], ["Nb", 0.3844, 0.6639, 0.4978], ["O", 0.5824, 0.2986, 0.5462], ["N", 0.4031, 0.3867, 0.9819], ["O", 0.7644, 0.4395, 0.627], ["N", 0.4593, 0.9701, 0.6177], ["N", 0.5138, 0.8162, 0.8251], ["O", 0.3091, 0.5925, 0.6731], ["N", 0.3244, 0.8258, 0.768], ["Nb", 0.4646, 0.0419, 0.6717], ["O", 0.9974, 0.4232, 0.4572]]}, "definitions": "The barrier for holes is the channel's valence edge less the insulator's, and that for electrons is the insulator's conduction edge less the channel's. By our own rule, the glass's valence edge passes over one filled level for every 20 anions, which in oxides usually puts it 0.2 to 0.7 eV under the highest, and with nitrogen can put it further. Its conduction edge passes over up to as many empty levels that are spread over fewer than ten atoms.", "notes_on_the_results": {"why_null": "Most of this design's stacks have no gap, so charge can cross their interfaces and pin the line-up. The mean barriers are left null, as are those of each stack with no gap."}, "run_times": ["r²SCAN and HSE06 on the channel's crystal in our DFT code (8 atoms): 26 s on 16 vCPUs (Intel Xeon).", "melt, quench and vibrations of the glass with PET-MAD, 6 runs (96 atoms): 1,464 to 1,773 s each on 4 vCPUs (AMD EPYC, Intel Xeon).", "r²SCAN relaxation of the glass in our DFT code, 6 runs (96 atoms): 224 to 1,170 s each on 16 vCPUs (AMD EPYC, Intel Xeon).", "levels of the glass in our DFT code, once with HSE06 and twice with dielectric-dependent PBE0, 6 runs (96 atoms): 189 to 603 s each on 16 vCPUs (AMD EPYC, Intel Xeon).", "melt and quench of the insulator on the channel with PET-MAD, 10 runs (218 atoms): 532 to 1,165 s each on 16 vCPUs (AMD EPYC, Intel Xeon).", "r²SCAN relaxation of the stack in our DFT code, 10 runs (218 atoms): 126 to 429 s each on 16 vCPUs (AMD EPYC, Intel Xeon)."]}